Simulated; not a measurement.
{"formula": "CaIr2Al2", "space_group": "P4/mbm", "property": "relaxed structure and formation energy", "method": {"name": "r²SCAN", "program": "our DFT code", "known_error": "On alloys and other crystals with few anions or none in our tests, it missed measured formation enthalpies by 0.05 eV per atom and volumes by 1.5% on average. Its competing phases and elements may have used any of our builds. Put on one zero, their energies agreed within 0.13 meV per atom in nine of ten, but about one magnetic run in fifty ended in another state."}, "notes": ["A learned potential took the relaxation's first steps, and DFT finished it. No distortion of lower symmetry was looked for, except any that an order of spins or orbitals brings, so the crystal may be unstable against one.", "The values with spin–orbit coupling rest on a further run, with no atom moved. All the others leave it out. In our tests on six compounds, our DFT code and VASP differed by 0.01 eV per atom on average in the coupling's effect on the formation energy.", "The hull is built from a list of measured and predicted phases of these elements, in the same method. Most of those were relaxed by a learned potential and then loosely by DFT, which in a few left the potential's cell as it was.", "In our tests the cohesive energies of 22 transition metals missed by 0.4 eV per atom on average, and a compound carries its elements' errors in proportion.", "The states at the Fermi level are averaged over about 0.1 eV.", "The formation energy is relative to fcc Ca, fcc Ir and fcc Al."], "values": {"formation_energy_eV_per_atom": -0.82, "energy_above_hull_meV_per_atom": 45, "cohesive_energy_eV_per_atom": 5.52, "band_gap_eV": 0.0, "states_at_fermi_level_per_eV_per_atom": 0.27, "unenhanced_sommerfeld_coefficient_mJ_per_K2_per_mol_of_atoms": 0.65, "density_g_per_cm3": 9.91, "volume_Å3_per_atom": 16.04, "magnetic_order": "none", "formation_energy_with_spin_orbit_eV_per_atom": -0.797, "band_gap_with_spin_orbit_eV": 0.0, "states_at_fermi_level_with_spin_orbit_per_eV_per_atom": 0.29, "dimensions_of_bonding": 3, "is_polar": false, "nearest_neighbours_Å": {"Ir–Al": 2.62, "Ca–Ca": 2.87}, "neighbours": {"Ca": "2 Ca at 2.87 Å, 4 Al at 2.94 Å and 8 Ir at 3.14 Å", "Ir": "6 Al (2 at 2.62 and 4 at 2.63 Å), 2 Ir at 2.87 Å and 4 Ca at 3.14 Å", "Al": "6 Ir (2 at 2.62 and 4 at 2.63 Å), 3 Al (1 at 2.72 and 2 at 2.87 Å) and 2 Ca at 2.94 Å"}, "lowest_mixture_of_other_formulas": [{"formula": "CaIrAl", "space_group": "P4/nmm", "share_of_atoms": 0.6, "formation_energy_eV_per_atom": -0.751, "structure_is_from": "our own calculations"}, {"formula": "IrAl", "space_group": "Pm-3m", "share_of_atoms": 0.4, "formation_energy_eV_per_atom": -1.037, "structure_is_from": "the Materials Project"}], "energy_above_that_mixture_meV_per_atom": 45}, "structure": {"cell": {"a": 7.481, "c": 2.866}, "sites": [["Ca", "2a", 0, 0, 0], ["Ir", "4h", 0.1638, 0.6638, 0.5], ["Al", "4g", 0.3716, 0.8716, 0]], "relaxed_in": "r²SCAN", "before_relaxation": {"source": "a calculated one from the Alexandria database", "space_group": "P4/mbm", "cell": {"a": 7.531, "c": 2.891}, "sites": [["Ca", "2a", 0, 0, 0], ["Ir", "4h", 0.1642, 0.6642, 0.5], ["Al", "4g", 0.3716, 0.8716, 0]]}}, "notes_on_the_results": {"notes": ["Another structure of this formula, one from OQMD in space group P4/nmm, lies 14 meV per atom below the crystal. That structure has a formation energy of −0.834 eV per atom and 18.1 Å³ per atom, and is listed with 10 atoms in its primitive cell. On its own mesh of k-points, that structure's gap is zero in r²SCAN.", "No lower state came from starting with parallel spins.", "Its electrons could fill whole bands, but these overlap the next by at least 1.84 eV."]}, "run_times": {"relaxation_and_ground_state": ["The learned potential PET-MAD, first guess at the structure, which DFT may not use (10 atoms): 11 s on 4 vCPUs (AMD EPYC).", "Our DFT code, r²SCAN single point, 5 runs (10 atoms): from 12 s (192 k-points, light settings) to 26 s (550 k-points) on 4 vCPUs (Intel Xeon), summing to 89 s.", "Our DFT code, r²SCAN relaxation (10 atoms, 224 k-points, 5 steps): 22 s on 4 vCPUs (Intel Xeon).", "Our DFT code, r²SCAN single point with band energies (10 atoms, 288 k-points, bands at 158 k-points): 11 s on 16 vCPUs (Intel Xeon).", "Our DFT code, r²SCAN single point with density of states (10 atoms, 108 k-points, 864-point k-mesh for the density of states): 24 s on 4 vCPUs (Intel Xeon).", "Our DFT code, r²SCAN+SOC single point with density of states (10 atoms, 108 k-points, 864-point k-mesh for the density of states): 21 s on 16 vCPUs (Intel Xeon).", "Together these used 18 vCPU-minutes."]}}